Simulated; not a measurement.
{"formula": "Na3SbO(PO4)2", "space_group": "P2_12_12_1", "property": "effective masses", "method": {"name": "r²SCAN without spin–orbit coupling or phonons, as the bare bands' conductivity masses, averaged over each edge's carriers at 300 K", "program": "The DFT code and BoltzTraP2 26.3.1", "known_error": "We have no test on bands as narrow as its holes', whose masses depend strongly on the functional, and whose real carriers often hop as small polarons, while in our tests the electrons' masses of 12 semiconductors were 8% off HSE06's."}, "notes": ["A carrier's mass is the harmonic mean over directions.", "The distance to the next band is the least at one k-point, among the states within 0.1 eV of the edge.", "A density-of-states mass gives the effective density of states at 300 K, and can lie under the conductivity mass where a band isn't parabolic.", "Values are capped at 50 mₑ. A heavier mass is only rough, and the interpolation's noise can make it far too light.", "Coordinates of k are in the reciprocal axes of the conventional cell.", "The remaining notes are on the crystal's structure and ground state.", "The gap in r²SCAN is typically 20 to 30% too narrow, by our tests."], "structure": {"cell": {"a": 6.991, "b": 9.287, "c": 12.363}, "sites": [["Na", "4a", 0.1243, 0.1073, 0.1549], ["Na", "4a", 0.1867, 0.2547, 0.7574], ["Na", "4a", 0.2436, 0.5852, 0.5142], ["Sb", "4a", 0.0238, 0.7464, 0.0038], ["P", "4a", 0.2251, 0.3745, 0.2979], ["P", "4a", 0.2342, 0.9695, 0.4209], ["O", "4a", 0.0448, 0.289, 0.3442], ["O", "4a", 0.0477, 0.0419, 0.4712], ["O", "4a", 0.0915, 0.696, 0.8531], ["O", "4a", 0.0951, 0.9533, 0.9855], ["O", "4a", 0.2068, 0.5303, 0.3304], ["O", "4a", 0.2226, 0.3045, 0.5558], ["O", "4a", 0.2393, 0.8155, 0.457], ["O", "4a", 0.2384, 0.3379, 0.1808], ["O", "4a", 0.2502, 0.0076, 0.8014]], "relaxed_in": "r²SCAN", "starting_structure": "a calculated one from the Materials Project"}, "values": {"electron_mass_mₑ": 0.89, "electron_masses_by_direction_mₑ": {"along a": 0.55, "along b": 1.2, "along c": 1.4}, "electron_density_of_states_mass_mₑ": 0.91, "effective_density_of_conduction_states_at_300_K_per_cm3": 2.2e+19, "conduction_bottom_at": "Γ", "distance_to_the_next_conduction_band_eV": 0.13, "hole_mass_mₑ": "over 50", "hole_masses_by_direction_mₑ": {"along a": 43, "along b": "over 50", "along c": "over 50"}, "hole_density_of_states_mass_mₑ": 26, "effective_density_of_valence_states_at_300_K_per_cm3": 3.4e+21, "valence_top_at": "near k = (0.35, 0.34, 0)", "distance_to_the_next_valence_band_eV": 0.0}, "ground_state": {"method": "r²SCAN", "program": "dft", "energy_above_hull_meV_per_atom": 0, "magnetic_order": "none"}, "notes_on_the_results": {"notes": ["Holes, whose edge lies at a point near k = (0.35, 0.34, 0): 43.4 mₑ along a, 53 along b and 110 along c, with a harmonic mean of 59. Their density-of-states mass, with all bands and valleys, is 26.3 mₑ. At the edge's own wavevector, the next band lies 0.02 eV lower. Among the states within 0.1 eV of the edge, that vertical distance falls to zero."]}, "run_times": {"this_property": ["r²SCAN single point with band energies, 6 runs (60 atoms, 12 k-points): from 15 s (bands at 14 k-points) to 5.6 min (bands at 320 k-points) on 16 vCPUs, summing to 14 min.", "BoltzTraP2, band interpolation and Boltzmann transport (60 atoms, 18 bands, 196 irreducible k-points): 9 s on 4 vCPUs (AMD EPYC).", "Together these used 3.7 vCPU-hours."]}}